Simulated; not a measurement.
{"formula": "RbK2GaAs2", "space_group": "Ibam", "property": "relaxed structure and formation energy", "method": {"name": "r²SCAN+rVV10", "program": "dft"}, "notes": ["A learned potential took the relaxation's first steps, and DFT finished it. No distortion of lower symmetry was looked for, except any that an order of spins or orbitals brings, so the crystal may be unstable against one.", "The hull is built from a list of measured and predicted phases of these elements, in the same method. Most of those were relaxed by a learned potential and then loosely by DFT, which in a few left the potential's cell as it was.", "Our list of phases has no other structure of this formula, so none was compared."], "caution": "Some of these results are doubtful; see the notes after them.", "structure": {"cell": {"a": 8.328, "b": 13.71, "c": 6.772}, "sites": [["Rb", "4a", 0, 0, 0.25], ["K", "8j", 0.1868, 0.3209, 0], ["Ga", "4b", 0.5, 0, 0.25], ["As", "8j", 0.1723, 0.5914, 0]], "relaxed_in": "r²SCAN+rVV10", "before_relaxation": {"source": "a calculated one from the Alexandria database", "space_group": "Ibam", "cell": {"a": 8.479, "b": 13.916, "c": 6.954}, "sites": [["Rb", "4a", 0, 0, 0.25], ["K", "8j", 0.1783, 0.3179, 0], ["Ga", "4b", 0.5, 0, 0.25], ["As", "8j", 0.1736, 0.5892, 0]]}}, "values": {"formation_energy_eV_per_atom": -0.572, "energy_above_hull_meV_per_atom": 22, "cohesive_energy_eV_per_atom": 2.54, "band_gap_eV": 0.72, "gap_is_direct": true, "least_direct_gap_eV": 0.72, "density_g_per_cm3": 3.29, "volume_Å3_per_atom": 32.22, "magnetic_order": "none", "dimensions_of_bonding": 3, "is_polar": false, "nearest_neighbours_Å": {"Ga–As": 2.55, "K–As": 3.22, "Rb–Rb": 3.39}, "neighbours": {"Rb": "2 Rb at 3.39 Å, 4 As at 3.45 Å and 4 K at 3.96 Å", "K": "5 As at 3.22 to 3.71 Å, 2 Ga at 3.36 Å and 2 Rb at 3.96 Å", "Ga": "4 As at 2.55 Å [GaAs₄ tetrahedron, angles 97 to 121°]", "As": "2 Ga at 2.55 Å (83° apart), 4 K (1 at 3.22, 1 at 3.36 and 2 at 3.60 Å) and 2 Rb at 3.45 Å"}, "shortest_distances_of_other_pairs_Å": {"Ga–Ga": 3.39}, "lowest_mixture_of_other_formulas": [{"formula": "Rb2KGaAs2", "space_group": "Ibam", "share_of_atoms": 0.5, "formation_energy_eV_per_atom": -0.593, "structure_is_from": "Alexandria"}, {"formula": "K6GaAs3", "space_group": "P2_1/m", "share_of_atoms": 0.278, "formation_energy_eV_per_atom": -0.585, "structure_is_by_analogy": true}, {"formula": "K3Ga2As3", "space_group": "Cmce", "share_of_atoms": 0.222, "formation_energy_eV_per_atom": -0.608, "structure_is_by_analogy": true}], "energy_above_that_mixture_meV_per_atom": 22}, "notes_on_the_results": {"notes": ["Through its 4 As, Ga shares edges with 2 Ga. That count leaves out Rb and K.", "The formation energy is relative to bcc Rb, bcc K, α-Ga and grey As.", "No moments survive from a start with parallel spins.", "The band gap is direct, at Γ.", "At its size, the gap in r²SCAN+rVV10 is typically 20 to 40% too narrow, by our tests, and can be under half the real one."], "on_the_method": {"known_error": "On compounds with a large volume per atom in our tests, it missed measured formation enthalpies by 0.06 eV per atom and volumes by 1.7% on average. Its competing phases and elements may have used any of our builds. Put on one zero, their energies agreed within 0.13 meV per atom in nine of ten, but about one magnetic run in fifty ended in another state."}}, "run_times": {"relaxation_and_ground_state": ["The learned potential PET-MAD, first guess at the structure, which DFT may not use (12 atoms): 10 s on 4 vCPUs (AMD EPYC).", "r²SCAN+rVV10 single point, 2 runs (12 atoms): 21 s (120 k-points) and 23 s (32 k-points, spin-polarised) on 4 vCPUs (Intel Xeon).", "r²SCAN+rVV10 relaxation (12 atoms, 48 k-points, 5 steps): 8 s on 16 vCPUs (Intel Xeon).", "r²SCAN+rVV10 single point with band energies (12 atoms, 72 k-points, bands at 76 k-points): 9 s on 16 vCPUs (Intel Xeon).", "r²SCAN+rVV10 single point with band energies (12 atoms, 72 k-points, bands at 4 k-points): 18 s on 4 vCPUs (Intel Xeon).", "Together these used 9.3 vCPU-minutes."]}}